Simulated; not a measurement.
{"formula": "K3BiF7", "space_group": "Cm", "property": "magnetic ground state among collinear orders", "method": {"name": "r²SCAN", "program": "dft", "known_error": "On insulators without a U in our tests, it told rightly whether a magnet has a net moment or is an antiferromagnet in 124 of 135, missed measured ordered moments by 0.4 μB on average, and gave an order to 9 of 22 that really have none. Its competing phases and elements may have used any of our builds. Put on one zero, their energies agreed within 0.13 meV per atom in nine of ten, but about one magnetic run in fifty ended in another state."}, "notes": ["The moments are spins alone, and a site's is that within a sphere whose radius is about 0.4 of its atom's shortest bond.", "A label such as F1 counts that element's sites, in the structure's order.", "The values leave out spin–orbit coupling."], "caution": "Some of these results are doubtful; see the notes after them.", "values": {"magnetic_order": "antiferromagnetic", "kind_of_order_is_decided_in_this_method": true, "net_moment_μB_per_formula_unit": 0.0, "site_moments_μB": {"Bi": [0.15, -0.15], "F1": [0.1, -0.1], "F2": [0.1, -0.1], "F3": [0.09, -0.09], "F4": [0.1, -0.1], "F5": [0.11, -0.11]}, "list_of_orders": [{"order": "the ground state's order (spins opposed in all of the F4–F5 pairs at 3.04 Å, all of the F3–F5 pairs at 3.25 Å and none of the F2–F3 pairs at 3.79 Å)", "energy_meV_per_magnetic_atom": -0.9}, {"order": "spins opposed in all of the F4–F5 pairs at 3.04 Å, none of the F3–F5 pairs at 3.25 Å and all of the F2–F3 pairs at 3.79 Å", "energy_meV_per_magnetic_atom": -0.6}, {"order": "spins opposed in half of the F4–F5 pairs at 3.04 Å, half of the F3–F5 pairs at 3.25 Å and none of the F2–F3 pairs at 3.79 Å", "energy_meV_per_magnetic_atom": -0.5}, {"order": "parallel spins", "energy_meV_per_magnetic_atom": 0}]}, "structure": {"cell": {"a": 8.839, "b": 8.447, "c": 6.765, "beta": 127.17}, "sites": [["K", "2a", 0, 0, 0], ["K", "4b", -0.0012, 0.2694, 0.4351], ["Bi", "2a", 0.4517, 0, 0.8845], ["F", "2a", 0.1602, 0, 0.5069], ["F", "2a", 0.3145, 0, 0.0647], ["F", "2a", 0.6317, 0, 0.7677], ["F", "4b", 0.1459, 0.3389, 0.1862], ["F", "4b", 0.3844, 0.2419, 0.7283]], "relaxed_in": "r²SCAN", "starting_structure": "a calculated one from the Alexandria database"}, "ground_state": {"method": "r²SCAN", "program": "dft", "energy_above_hull_meV_per_atom": 45}, "notes_on_the_results": {"notes": ["By their coarse meshes of k-points, the list's energies can be several meV off.", "Spins are parallel out to 2.88 Å, and opposed in all of the F4–F5 pairs at 3.04 Å and in none of the F3–F4 pairs at 3.07 Å. Each spin is spread over several atoms or lies between them. The spin density's absolute value adds up to 1.08 μB per formula unit, and the moments within atomic spheres, without their signs, to 0.86. The state that counts as parallel spins has a net moment of 1.00 μB per formula unit.", "This is the lowest state found from 12 collinear starts. The list's distances and energies, per Bi or F atom, are from rougher runs with fewer k-points, on the structure relaxed from parallel spins. With the full k-points, and relaxed only where that promised a gain, this state lies 0.9 meV per Bi or F atom below parallel spins. Relaxing this order promised next to no gain, so its structure is the one to which the parallel start relaxed. The list leaves out the starts that lost their opposed spins, or that were compared only on other k-points, and some higher states.", "Where a spin is spread over several atoms, as here, the gap in r²SCAN was typically about half of HSE06's in our tests.", "By the formula's charges, its Bi has a partly filled s shell, so in the real crystal those ions may split into two valences, and have no moments. In our tests the lowest forms of BaBiO₃, SrBiO₃ and BiO₂ had two Bi sites and no moments."]}}